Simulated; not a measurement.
{"formula": "NbFeSi2", "space_group": "Pbam", "property": "altermagnetism and spin splitting", "method": {"name": "r²SCAN", "program": "dft", "known_error": "Its classing of a given order agreed with a second analysis for all 137 antiferromagnets in our tests, so it is as sure as the calculated order and structure."}, "notes": ["The remaining notes are on the crystal's structure and ground state.", "r²SCAN puts the magnetic metals Cr, Fe and Co too low in energy beside many of their compounds, so one that has been made can seem unstable, most of all where that element is among its competing phases.", "r²SCAN can give a metal moments that are too large, or that the real one lacks, and can choose the wrong order."], "structure": {"cell": {"a": 8.652, "b": 9.656, "c": 7.536}, "sites": [["Nb", "4g", 0.1674, 0.18, 0], ["Nb", "8i", 0.1718, 0.4514, 0.2451], ["Fe", "4e", 0, 0, 0.2438], ["Fe", "8i", 0.0892, 0.7458, 0.2492], ["Si", "4g", 0.0397, 0.618, 0], ["Si", "4g", 0.1233, 0.8929, 0], ["Si", "4h", 0.0429, 0.6211, 0.5], ["Si", "4h", 0.1147, 0.8961, 0.5], ["Si", "8i", 0.1618, 0.1807, 0.3456]], "relaxed_in": "r²SCAN", "starting_structure": "a calculated one from the Materials Project"}, "values": {"is_altermagnet": false, "largest_spin_moment_within_a_sphere_μB": 1.41, "best_other_order_less_best_altermagnet_meV_per_magnetic_atom": -6.5}, "ground_state": {"method": "r²SCAN", "program": "dft", "energy_above_hull_meV_per_atom": 31, "magnetic_order": "antiferromagnetic"}, "notes_on_the_results": {"notes": ["In the calculated order, spins are opposed in all of the Fe1–Fe2 pairs at 2.57 Å and in all of the Fe1–Fe1 pairs at 3.67 Å. An element's sites are numbered as they come in the structure. The real crystal's pattern can be another.", "It isn't an altermagnet, since an inversion takes one spin's atoms to the other's, which makes the two spins' bands the same at every k-point. Of the orders that were searched, the best altermagnet lies 6.5 meV per Fe higher. That compares the best order of each sort on the structure and k-points of the search's rougher runs, and so leaves out what each gains by relaxing.", "The remaining notes are on the crystal's structure and ground state.", "Against the structure on which the magnetic orders were first compared, the lowest one's relaxation shifts atoms by up to 0.04 Å."]}}